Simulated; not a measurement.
{"formula": "ZrS3", "space_group": "P2_1/m", "property": "relaxed structure and ground state", "method": {"name": "LAK", "program": "VASP 6.6.1", "in_general": "The crystal is relaxed with density functional theory in VASP, a plane-wave PAW code, using LAK, a meta-GGA functional, with spin. DFT starts from a learned potential's guess (PET-MAD or PET-OMat) where that lies near the starting structure, and from the starting structure too where the guess goes far. A few collinear magnetic orders are tried wherever a moment survives, and the relaxation keeps the starting symmetry unless such an order lowers it. All this is at 0 K, for perfectly ordered crystals, without zero-point energy, spin–orbit coupling, a Hubbard U or long-range dispersion forces. VASP gives the energies, forces and stresses, and our own optimiser moves the atoms and the cell, with the stress corrected for the finite cutoff."}, "values": {"volume_Å3_per_atom": 22.17, "density_g_per_cm3": 3.51, "formation_energy_eV_per_atom": -1.404, "band_gap_eV": 1.75, "least_direct_gap_eV": 1.79, "magnetic_order": "none"}, "structure": {"cell": {"a": 5.25, "b": 3.689, "c": 9.231, "beta": 97.15}, "sites": [["Zr", "2e", 0.2168, 0.25, 0.3473], ["S", "2e", 0.0184, 0.25, 0.8244], ["S", "2e", 0.6263, 0.25, 0.8261], ["S", "2e", 0.7385, 0.25, 0.448]], "relaxed_in": "LAK", "starting_structure": "a calculated one from the Materials Project", "before_relaxation": {"space_group": "P2_1/m", "cell": {"a": 5.178, "b": 3.652, "c": 9.198, "beta": 97.42}, "sites": [["Zr", "2e", 0.2152, 0.25, 0.3482], ["S", "2e", 0.0234, 0.25, 0.8238], ["S", "2e", 0.6257, 0.25, 0.8241], ["S", "2e", 0.7379, 0.25, 0.4472]]}}, "notes_on_the_results": {"notes": ["Relaxed ZrS₃: space group P2_1/m, 8 atoms in the primitive cell, 22.17 Å³ per atom, 3.51 g/cm³", "Neighbours: Zr has 8 S (2 at 2.63, 4 at 2.64 and 2 at 2.78 Å). S1 has 1 S at 2.06 Å and 2 Zr at 2.64 Å. S2 has 1 S at 2.06 Å and 2 Zr at 2.64 Å. S3 has 4 Zr (2 at 2.63 and 2 at 2.78 Å). The shortest Zr–Zr distance is 3.69 Å.", "The strongest bonds, judged by their lengths, form layers, and the shortest contact between those is S–S at 3.75 Å.", "Formation energy: −1.404 eV per atom, from hcp Zr (space group P6_3/mmc) and orthorhombic S₈ (space group Fddd).", "Magnetism: no moments survive from a start with parallel spins.", "Band gap (LAK): 1.75 eV, indirect, from Γ to the zone-boundary point k = (0, 0, 0.5). The least direct gap is 1.79 eV, at the zone-boundary point k = (0, 0, 0.5). Here k is in the reciprocal axes of the conventional cell."]}, "run_times": {"this_calculation": ["VASP, LAK single point (8 atoms, 32 k-points, spin-polarised, light settings): 1.7 min on 4 vCPUs (Intel Xeon).", "The learned potential PET-OMat, finite-difference Hessian to precondition DFT's relaxation, 2 runs (8 atoms): 10 to 11 s each on 4 vCPUs (AMD EPYC).", "VASP, LAK relaxation (8 atoms, 32 k-points, 6 steps): 6.4 min on 4 vCPUs (Intel Xeon).", "VASP, LAK relaxation (8 atoms, 120 k-points, 3 steps): 2.8 min on 16 vCPUs (AMD EPYC).", "VASP, LAK single point with band energies (8 atoms, 48 k-points, bands at 132 k-points): 8.3 min on 4 vCPUs (Intel Xeon).", "Together these used 1.9 vCPU-hours."]}}